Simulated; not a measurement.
{"formula": "Ag2CuGeSe4", "space_group": "I-4", "property": "plasma frequency and Fermi velocity", "method": {"name": "r²SCAN", "program": "The DFT code and BoltzTraP2 26.3.1", "known_error": "In our tests on 28 metals, its plasma frequencies missed the measured ones by 13% in the median and were mostly too high, most of all in the magnets Fe and FeSn, at 1.7 and 2.6 times the measured."}, "notes": ["BoltzTraP2 interpolated the bands from 150 irreducible k-points. The sums over the Fermi surface are at 300 K, without spin–orbit coupling. The plasma frequency is Drude's, unscreened. All electrons are taken to have one mean free path λ, which isn't calculated. Correlations that make electrons heavier are left out."], "values": {"plasma_frequency_eV": 2.35, "rms_fermi_velocity_1e5_m_per_s": 2.45, "resistivity_times_mean_free_path_1e-16_ohm_m2": 25.2, "lowest_plasma_frequency_eV": 2.24, "highest_plasma_frequency_eV": 2.4, "resistivity_times_mean_free_path_along_best_axis_1e-16_ohm_m2": 23.4, "resistivity_times_mean_free_path_along_worst_axis_1e-16_ohm_m2": 29.8}, "structure": {"cell": {"a": 5.906, "c": 11.005}, "sites": [["Ag", "2a", 0, 0, 0], ["Ag", "2c", 0, 0.5, 0.25], ["Cu", "2b", 0, 0, 0.5], ["Ge", "2d", 0, 0.5, 0.75], ["Se", "8g", 0.2162, 0.2512, 0.6235]], "relaxed_in": "r²SCAN", "starting_structure": "a calculated one from the Alexandria database"}, "ground_state": {"method": "r²SCAN", "program": "dft", "energy_above_hull_meV_per_atom": 19, "magnetic_order": "none"}, "notes_on_the_results": {"notes": ["The plasma frequency is 2.40 eV in the ab plane and 2.24 along c, with a root mean square of 2.35. On their own k-mesh, these sums have 0.84 states per eV and atom at the Fermi level.", "The resistivity times λ is 23.4 × 10⁻¹⁶ Ω m² in the ab plane and 29.8 along c, with a harmonic mean of 25.2."]}, "run_times": {"this_property": ["r²SCAN single point with band energies (8 atoms, 245 k-points, bands at 67 k-points): 33 s on 4 vCPUs (AMD EPYC).", "r²SCAN single point with band energies, 2 runs (8 atoms, 245 k-points): 13 s (bands at 150 k-points) and 24 s (bands at 320 k-points) on 16 vCPUs (AMD EPYC).", "BoltzTraP2, band interpolation and Boltzmann transport, 2 runs (8 atoms): 3 s (3 bands, 67 irreducible k-points) and 3 s (4 bands, 150 irreducible k-points) on 4 vCPUs (AMD EPYC).", "Together these used 12 vCPU-minutes."]}}